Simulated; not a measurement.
{"material": "Bi(0001) on Ti-ended TiB₂(0001) (aluminium diboride structure)", "family": "metal films on borides", "design": {"metal": "Bi(0001)", "substrate": "TiB2(0001):Ti"}, "interface": "Bi(0001) on Ti-ended TiB₂(0001) (aluminium diboride structure)", "metal_structure": "α-arsenic", "model": "A clean film on a clean face, at 0 K. It is strained to a common cell with at least six of its atoms to a layer, and never to a smaller one or a multiple of that, even where the two lattices match, so it usually meets the face at many different sites. The work of adhesion is the work to part them, or twice the metal's surface energy if that is less. The contact angle follows from it by the Young–Dupré equation.", "method": "r²SCAN+rVV10 with PAW at 450 eV, in the DFT code. The learned potential PET-MAD searched for the face's reconstruction and the film's placing, and DFT relaxed the lowest that it found, with the ceramic's lower half held and the film's outer layers rigid. There is no dipole correction. Each material's crystal and surface energy, and an insulator's band edges, were calculated once beforehand, and aren't among this design's timed runs.", "check_against_measurements": {"summary": "The work of adhesion was compared with published wetting, mostly read at second hand (Samsonov 1973, Passerone 2006 and 2007, and others). Nearly all is of liquid drops, whose works were divided by 0.78, the median ratio of the liquids' measured tensions to the calculated surface energies. On 18 pairs, changes were 1.21 J/m² off, against 1.36 for predicting none. All 18 were calculated to wet fully, though 13 were measured at over 90°, perhaps on oxidised faces. Each value is then twice the metal's surface energy, whatever the substrate. With one disputed pair, Cu on TiB₂, the method is no better than predicting no change. The height is unchecked. Those pairs are all on TiB₂, ZrB₂ and HfB₂, so the other borides are unchecked, as are films of Sb, Bi and compounds.", "properties": {"work of adhesion": {"bar": "missed, with an error in a change of 1.21 J/m² where at most 0.45 was allowed, and 55% of signs right where 80% were needed", "least_change_taken_as_resolved": "1.3 J/m²"}}}, "warnings": ["There is no spin–orbit coupling, which weakens the bonds of metallic bismuth, and lowers the conduction edge of a compound of lead or bismuth."], "caution": "Some of these results are doubtful; see the notes after them.", "work_of_adhesion_J_per_m2": 0.62, "work_to_part_J_per_m2": 2.51, "work_to_part_before_sides_relax_J_per_m2": 3.39, "work_to_part_by_PET_MAD_J_per_m2": 1.78, "given_back_as_sides_relax_J_per_m2": {"film": 0.87, "ceramic": 0.01}, "contact_angle_degrees": 0, "metal_surface_energy_J_per_m2": 0.31, "ceramic_surface_energy_mean_of_both_faces_J_per_m2": 4.68, "first_layer_above_highest_ceramic_atom_angstrom": 2.29, "first_layer_to_nearest_ceramic_atom": {"Bi–Ti": {"least_angstrom": 2.74, "mean_angstrom": 2.86, "film_atoms": 7, "film_atoms_near_the_least": 7, "near_means_within_angstrom": 0.35}, "Bi–B": {"least_angstrom": 3.84, "mean_angstrom": 3.92, "film_atoms": 7, "film_atoms_near_the_least": 7, "near_means_within_angstrom": 0.35}}, "in_the_top_angstrom_of_a_cell_of_the_bare_face": "1 Ti", "area_angstrom2": 126.6, "film_principal_strains": [0.0109, 0.0108], "angle_as_laid_between_film_shortest_in_plane_bond_and_face_shortest_repeat_degrees": 19.1, "k_mesh": [3, 3, 1], "crystals": ["Bi is indexed in R-3m, with a = 4.521 Å, c = 12.034 Å, as DFT relaxed it. It started from the Crystallography Open Database's entry 9009658, which PET-MAD relaxed first."], "structure_relaxed_by_PET_MAD": {"cell_angstrom": [[12.09, 0.0, 0.0], [6.045, 10.47, 0.0], [0.0, 0.0, 30.926]], "elements": ["Ti", "Ti", "Ti", "Ti", "Ti", "Ti", "Ti", "Ti", "Ti", "Ti", "Ti", "Ti", "Ti", "Ti", "Ti", "Ti", "B", "B", "B", "B", "B", "B", "B", "B", "B", "B", "B", "B", "B", "B", "B", "B", "B", "B", "B", "B", "B", "B", "B", "B", "B", "B", "B", "B", "B", "B", "B", "B", "Ti", "Ti", "Ti", "Ti", "Ti", "Ti", "Ti", "Ti", "Ti", "Ti", "Ti", "Ti", "Ti", "Ti", "Ti", "Ti", "B", "B", "B", "B", "B", "B", "B", "B", "B", "B", "B", "B", "B", "B", "B", "B", "B", "B", "B", "B", "B", "B", "B", "B", "B", "B", "B", "B", "B", "B", "B", "B", "Ti", "Ti", "Ti", "Ti", "Ti", "Ti", "Ti", "Ti", "Ti", "Ti", "Ti", "Ti", "Ti", "Ti", "Ti", "Ti", "B", "B", "B", "B", "B", "B", "B", "B", "B", "B", "B", "B", "B", "B", "B", "B", "B", "B", "B", "B", "B", "B", "B", "B", "B", "B", "B", "B", "B", "B", "B", "B", "Bi", "Bi", "Bi", "Bi", "Bi", "Bi", "Bi", "Bi", "Bi", "Bi", "Bi", "Bi", "Bi", "Bi", "Bi", "Bi", "Bi", "Bi", "Bi", "Bi", "Bi", "Bi", "Bi", "Bi", "Bi", "Bi", "Bi", "Bi", "Bi", "Bi", "Bi", "Bi", "Bi", "Bi", "Bi", "Bi", "Bi", "Bi", "Bi", "Bi", "Bi", "Bi"], "positions_angstrom": [[6.052, 10.462, 13.426], [1.523, 2.646, 13.353], [3.025, 5.198, 13.403], [4.516, 7.849, 13.455], [9.073, 10.461, 13.445], [4.492, 2.621, 13.405], [6.061, 5.252, 13.434], [7.579, 7.846, 13.349], [12.111, 10.492, 13.427], [7.581, 2.607, 13.42], [9.038, 5.263, 13.4], [10.567, 7.825, 13.406], [15.099, 10.464, 13.332], [10.589, 2.611, 13.454], [12.121, 5.247, 13.421], [13.588, 7.874, 13.412], [6.043, 8.726, 11.871], [1.511, 0.872, 11.87], [3.026, 3.492, 11.846], [4.534, 6.108, 11.876], [9.076, 8.731, 11.861], [4.534, 0.872, 11.875], [6.046, 3.491, 11.878], [7.55, 6.107, 11.857], [12.084, 8.73, 11.872], [7.553, 0.881, 11.86], [9.072, 3.494, 11.881], [10.582, 6.103, 11.87], [15.11, 8.718, 11.862], [10.585, 0.873, 11.872], [12.085, 3.498, 11.868], [13.606, 6.114, 11.868], [7.56, 9.602, 11.866], [3.021, 1.739, 11.865], [4.541, 4.362, 11.872], [6.038, 6.983, 11.871], [10.583, 9.601, 11.875], [6.042, 1.753, 11.881], [7.552, 4.36, 11.873], [9.071, 6.979, 11.847], [13.592, 9.599, 11.856], [9.075, 1.751, 11.871], [10.578, 4.364, 11.876], [12.092, 6.982, 11.866], [16.626, 9.593, 11.87], [12.09, 1.747, 11.874], [13.601, 4.371, 11.85], [15.113, 6.977, 11.874], [0.0, 0.002, 10.274], [1.509, 2.617, 10.27], [3.026, 5.24, 10.269], [4.534, 7.852, 10.274], [3.025, 0.002, 10.273], [4.537, 2.618, 10.27], [6.044, 5.235, 10.273], [7.554, 7.855, 10.27], [6.042, 0.003, 10.27], [7.556, 2.622, 10.273], [9.069, 5.233, 10.27], [10.581, 7.855, 10.269], [9.07, 0.002, 10.271], [10.579, 2.62, 10.275], [12.089, 5.238, 10.27], [13.601, 7.853, 10.27], [6.045, 8.725, 8.652], [1.511, 0.872, 8.652], [3.022, 3.49, 8.652], [4.534, 6.108, 8.652], [9.068, 8.725, 8.652], [4.534, 0.872, 8.652], [6.045, 3.49, 8.652], [7.556, 6.108, 8.652], [12.09, 8.725, 8.652], [7.556, 0.872, 8.652], [9.068, 3.49, 8.652], [10.579, 6.108, 8.652], [15.113, 8.725, 8.652], [10.579, 0.872, 8.652], [12.09, 3.49, 8.652], [13.601, 6.108, 8.652], [7.556, 9.598, 8.652], [3.023, 1.745, 8.652], [4.534, 4.363, 8.652], [6.045, 6.98, 8.652], [10.579, 9.598, 8.652], [6.045, 1.745, 8.652], [7.556, 4.363, 8.652], [9.068, 6.98, 8.652], [13.602, 9.598, 8.652], [9.068, 1.745, 8.652], [10.579, 4.363, 8.652], [12.09, 6.98, 8.652], [16.624, 9.598, 8.652], [12.09, 1.745, 8.652], [13.602, 4.363, 8.652], [15.113, 6.98, 8.652], [0.0, 0.0, 6.996], [1.511, 2.618, 6.996], [3.022, 5.235, 6.996], [4.534, 7.853, 6.996], [3.022, 0.0, 6.996], [4.534, 2.618, 6.996], [6.045, 5.235, 6.996], [7.556, 7.853, 6.996], [6.045, 0.0, 6.996], [7.556, 2.618, 6.996], [9.068, 5.235, 6.996], [10.579, 7.853, 6.996], [9.068, 0.0, 6.996], [10.579, 2.618, 6.996], [12.09, 5.235, 6.996], [13.601, 7.853, 6.996], [6.045, 8.725, 5.5], [1.511, 0.872, 5.5], [3.022, 3.49, 5.5], [4.534, 6.108, 5.5], [9.068, 8.725, 5.5], [4.534, 0.872, 5.5], [6.045, 3.49, 5.5], [7.556, 6.108, 5.5], [12.09, 8.725, 5.5], [7.556, 0.872, 5.5], [9.068, 3.49, 5.5], [10.579, 6.108, 5.5], [15.113, 8.725, 5.5], [10.579, 0.872, 5.5], [12.09, 3.49, 5.5], [13.601, 6.108, 5.5], [7.556, 9.598, 5.5], [3.023, 1.745, 5.5], [4.534, 4.363, 5.5], [6.045, 6.98, 5.5], [10.579, 9.598, 5.5], [6.045, 1.745, 5.5], [7.556, 4.363, 5.5], [9.068, 6.98, 5.5], [13.602, 9.598, 5.5], [9.068, 1.745, 5.5], [10.579, 4.363, 5.5], [12.09, 6.98, 5.5], [16.624, 9.598, 5.5], [12.09, 1.745, 5.5], [13.602, 4.363, 5.5], [15.113, 6.98, 5.5], [19.766, 12.012, 15.849], [24.063, 13.745, 15.814], [24.67, 18.203, 15.874], [28.524, 15.166, 15.816], [29.207, 19.716, 15.867], [32.609, 16.966, 15.868], [27.606, 10.942, 15.957], [26.659, 20.195, 17.618], [24.877, 11.223, 17.55], [25.821, 15.716, 17.422], [29.282, 12.763, 17.656], [30.073, 17.215, 17.617], [21.422, 14.359, 17.379], [34.4, 18.796, 17.657], [17.995, 10.267, 19.802], [22.313, 11.763, 19.802], [23.177, 16.25, 19.802], [26.631, 13.259, 19.802], [27.495, 17.746, 19.802], [30.949, 14.754, 19.802], [31.813, 19.242, 19.802], [19.723, 12.262, 21.415], [24.04, 13.757, 21.415], [24.904, 18.245, 21.415], [28.358, 15.253, 21.415], [29.222, 19.74, 21.415], [32.676, 16.749, 21.415], [27.495, 10.766, 21.415], [26.631, 20.239, 23.813], [24.904, 11.264, 23.813], [25.768, 15.752, 23.813], [29.222, 12.76, 23.813], [30.086, 17.248, 23.813], [21.45, 14.256, 23.813], [34.404, 18.743, 23.813], [17.995, 10.267, 25.426], [22.313, 11.763, 25.426], [23.177, 16.25, 25.426], [26.631, 13.259, 25.426], [27.495, 17.746, 25.426], [30.949, 14.754, 25.426], [31.813, 19.242, 25.426]]}, "structure_relaxed_by_DFT": {"cell_angstrom": [[12.09, 0.0, 0.0], [6.045, 10.47, 0.0], [0.0, 0.0, 30.926]], "elements": ["Ti", "Ti", "Ti", "Ti", "Ti", "Ti", "Ti", "Ti", "Ti", "Ti", "Ti", "Ti", "Ti", "Ti", "Ti", "Ti", "B", "B", "B", "B", "B", "B", "B", "B", "B", "B", "B", "B", "B", "B", "B", "B", "B", "B", "B", "B", "B", "B", "B", "B", "B", "B", "B", "B", "B", "B", "B", "B", "Ti", "Ti", "Ti", "Ti", "Ti", "Ti", "Ti", "Ti", "Ti", "Ti", "Ti", "Ti", "Ti", "Ti", "Ti", "Ti", "B", "B", "B", "B", "B", "B", "B", "B", "B", "B", "B", "B", "B", "B", "B", "B", "B", "B", "B", "B", "B", "B", "B", "B", "B", "B", "B", "B", "B", "B", "B", "B", "Ti", "Ti", "Ti", "Ti", "Ti", "Ti", "Ti", "Ti", "Ti", "Ti", "Ti", "Ti", "Ti", "Ti", "Ti", "Ti", "B", "B", "B", "B", "B", "B", "B", "B", "B", "B", "B", "B", "B", "B", "B", "B", "B", "B", "B", "B", "B", "B", "B", "B", "B", "B", "B", "B", "B", "B", "B", "B", "Bi", "Bi", "Bi", "Bi", "Bi", "Bi", "Bi", "Bi", "Bi", "Bi", "Bi", "Bi", "Bi", "Bi", "Bi", "Bi", "Bi", "Bi", "Bi", "Bi", "Bi", "Bi", "Bi", "Bi", "Bi", "Bi", "Bi", "Bi", "Bi", "Bi", "Bi", "Bi", "Bi", "Bi", "Bi", "Bi", "Bi", "Bi", "Bi", "Bi", "Bi", "Bi"], "positions_angstrom": [[6.037, 10.464, 13.375], [1.517, 2.63, 13.391], [3.026, 5.226, 13.384], [4.524, 7.845, 13.371], [9.028, 10.481, 13.414], [4.518, 2.626, 13.44], [6.052, 5.257, 13.431], [7.544, 7.849, 13.402], [12.111, 10.478, 13.469], [7.518, 2.644, 13.381], [9.058, 5.232, 13.394], [10.564, 7.845, 13.488], [15.126, 10.437, 13.41], [10.574, 2.621, 13.43], [12.109, 5.238, 13.433], [13.64, 7.831, 13.414], [6.047, 8.726, 11.857], [1.501, 0.877, 11.869], [3.023, 3.485, 11.869], [4.534, 6.105, 11.866], [9.068, 8.727, 11.902], [4.532, 0.867, 11.909], [6.034, 3.494, 11.878], [7.555, 6.112, 11.873], [12.086, 8.727, 11.919], [7.554, 0.869, 11.892], [9.067, 3.487, 11.889], [10.584, 6.109, 11.902], [15.114, 8.721, 11.868], [10.57, 0.871, 11.883], [12.087, 3.49, 11.887], [13.601, 6.109, 11.879], [7.553, 9.601, 11.874], [3.02, 1.741, 11.885], [4.532, 4.361, 11.881], [6.045, 6.983, 11.871], [10.578, 9.598, 11.918], [6.038, 1.742, 11.897], [7.549, 4.371, 11.878], [9.07, 6.982, 11.892], [13.599, 9.595, 11.901], [9.063, 1.741, 11.885], [10.582, 4.363, 11.888], [12.089, 6.986, 11.901], [16.624, 9.594, 11.862], [12.079, 1.749, 11.874], [13.6, 4.362, 11.874], [15.114, 6.976, 11.859], [-0.002, 0.002, 10.264], [1.508, 2.618, 10.268], [3.022, 5.234, 10.265], [4.534, 7.852, 10.261], [3.027, -0.002, 10.277], [4.533, 2.614, 10.273], [6.045, 5.234, 10.266], [7.561, 7.853, 10.269], [6.041, -0.003, 10.283], [7.554, 2.615, 10.274], [9.07, 5.238, 10.272], [10.581, 7.856, 10.285], [9.062, 0.001, 10.271], [10.576, 2.62, 10.271], [12.087, 5.236, 10.274], [13.594, 7.854, 10.273], [6.045, 8.725, 8.652], [1.511, 0.872, 8.652], [3.022, 3.49, 8.652], [4.534, 6.108, 8.652], [9.068, 8.725, 8.652], [4.534, 0.872, 8.652], [6.045, 3.49, 8.652], [7.556, 6.108, 8.652], [12.09, 8.725, 8.652], [7.556, 0.872, 8.652], [9.068, 3.49, 8.652], [10.579, 6.108, 8.652], [15.113, 8.725, 8.652], [10.579, 0.872, 8.652], [12.09, 3.49, 8.652], [13.601, 6.108, 8.652], [7.556, 9.598, 8.652], [3.023, 1.745, 8.652], [4.534, 4.363, 8.652], [6.045, 6.98, 8.652], [10.579, 9.598, 8.652], [6.045, 1.745, 8.652], [7.556, 4.363, 8.652], [9.068, 6.98, 8.652], [13.602, 9.598, 8.652], [9.068, 1.745, 8.652], [10.579, 4.363, 8.652], [12.09, 6.98, 8.652], [16.624, 9.598, 8.652], [12.09, 1.745, 8.652], [13.602, 4.363, 8.652], [15.113, 6.98, 8.652], [0.0, 0.0, 6.996], [1.511, 2.618, 6.996], [3.022, 5.235, 6.996], [4.534, 7.853, 6.996], [3.022, 0.0, 6.996], [4.534, 2.618, 6.996], [6.045, 5.235, 6.996], [7.556, 7.853, 6.996], [6.045, 0.0, 6.996], [7.556, 2.618, 6.996], [9.068, 5.235, 6.996], [10.579, 7.853, 6.996], [9.068, 0.0, 6.996], [10.579, 2.618, 6.996], [12.09, 5.235, 6.996], [13.601, 7.853, 6.996], [6.045, 8.725, 5.5], [1.511, 0.872, 5.5], [3.022, 3.49, 5.5], [4.534, 6.108, 5.5], [9.068, 8.725, 5.5], [4.534, 0.872, 5.5], [6.045, 3.49, 5.5], [7.556, 6.108, 5.5], [12.09, 8.725, 5.5], [7.556, 0.872, 5.5], [9.068, 3.49, 5.5], [10.579, 6.108, 5.5], [15.113, 8.725, 5.5], [10.579, 0.872, 5.5], [12.09, 3.49, 5.5], [13.601, 6.108, 5.5], [7.556, 9.598, 5.5], [3.023, 1.745, 5.5], [4.534, 4.363, 5.5], [6.045, 6.98, 5.5], [10.579, 9.598, 5.5], [6.045, 1.745, 5.5], [7.556, 4.363, 5.5], [9.068, 6.98, 5.5], [13.602, 9.598, 5.5], [9.068, 1.745, 5.5], [10.579, 4.363, 5.5], [12.09, 6.98, 5.5], [16.624, 9.598, 5.5], [12.09, 1.745, 5.5], [13.602, 4.363, 5.5], [15.113, 6.98, 5.5], [18.516, 11.962, 15.791], [24.145, 14.029, 15.836], [24.035, 19.263, 15.744], [28.757, 15.011, 15.799], [28.471, 20.328, 15.854], [33.602, 17.203, 15.786], [26.651, 12.012, 15.68], [26.153, 20.418, 17.872], [24.462, 11.033, 17.931], [26.07, 16.748, 15.825], [28.551, 12.5, 18.104], [30.393, 17.78, 15.872], [20.942, 14.004, 15.822], [33.251, 20.104, 17.612], [17.451, 9.997, 20.151], [21.769, 11.492, 20.151], [22.633, 15.98, 20.151], [26.087, 12.988, 20.151], [26.951, 17.476, 20.151], [30.405, 14.484, 20.151], [31.269, 18.971, 20.151], [19.179, 11.991, 21.764], [23.496, 13.487, 21.764], [24.36, 17.974, 21.764], [27.814, 14.983, 21.764], [28.678, 19.47, 21.764], [32.132, 16.478, 21.764], [26.951, 10.495, 21.764], [26.087, 19.968, 24.162], [24.36, 10.994, 24.162], [25.224, 15.481, 24.162], [28.678, 12.49, 24.162], [29.542, 16.977, 24.162], [20.906, 13.985, 24.162], [33.86, 18.473, 24.162], [17.451, 9.997, 25.775], [21.769, 11.492, 25.775], [22.633, 15.98, 25.775], [26.087, 12.988, 25.775], [26.951, 17.476, 25.775], [30.405, 14.484, 25.775], [31.269, 18.971, 25.775]]}, "work_of_adhesion_is_capped": "The calculated work to part is larger than the metal's own work of cohesion, so the work of adhesion is the latter. The work to part is the interface's, and a margin of under about 0.1 J/m² doesn't settle which would break first.", "notes_on_the_results": {"warnings": ["The first layer's atoms have moved sideways against one another by 1.0 Å in rms, so that layer has turned or rearranged under the rest of the film, and the results are for that structure. In PET-MAD this placing takes 1.78 J/m² to part, against a median of 1.95 for all 16."]}, "run_times": ["search of a film's placings with PET-MAD (186 atoms): 203 s on 16 vCPUs (Intel Xeon).", "r²SCAN+rVV10 relaxation of a slab, 8 runs (42 to 186 atoms): 59 to 4,810 s each on 16 vCPUs (AMD EPYC, Intel Xeon)."]}